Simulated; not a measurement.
{"formula": "Pb", "space_group": "Fm-3m", "property": "the elastic constants, and the bulk, shear and Young's moduli", "method": {"name": "small strains, starting from the crystal as relaxed in vdW-DF3-opt2", "program": "VASP 6.6.1", "run_in": "vdW-DF3-opt2", "as_run": ["VASP strained the relaxed crystal, in vdW-DF3-opt2."], "in_general": "The cell is strained slightly along each independent direction, its atoms are relaxed, and the elastic constants are read from the stresses, in the ground state's own method and magnetic order. The moduli are Hill's means for a dense polycrystal at 0 K. They say how a perfect crystal gives at first, and nothing of when it yields or breaks. Our DFT code, VASP or ABINIT gives the forces and stresses, and our own scripts fit the constants to them. Outside our DFT code they also relax the atoms, and they correct VASP's stress for its cutoff."}, "notes": ["VASP strained the relaxed crystal, in vdW-DF3-opt2."], "caution": "Some of these results are doubtful; see the notes after them.", "values": {"bulk_modulus_in_GPa": 44, "shear_modulus_in_GPa": 12, "Young's_modulus_in_GPa": 33}, "structure": {"cell": {"a": 4.986}, "sites": [["Pb", "4a", 0, 0, 0]], "relaxed_in": "vdW-DF3-opt2", "starting_structure": "a measured one from the Crystallography Open Database"}, "notes_on_the_results": {"notes": ["Elastic constants in GPa (atoms relaxed under strains of about 2%): C₁₁ = 51.9, C₁₂ = 39.8, C₄₄ = 19.1.", "A polycrystal, by Hill's mean: bulk modulus 43.8 GPa, shear modulus 12.0 GPa, Young's modulus 33.1 GPa, Poisson's ratio 0.37. The crystal is so anisotropic that the mean is only a rough guide, since Reuss's and Voigt's bounds put the shear modulus between 10.2 and 13.9 GPa."]}, "run_times": {"this_calculation": ["The learned potential PET-OMat, finite-difference Hessian to precondition DFT's relaxation, 2 runs (1 atom): 1 s each on 4 vCPUs (AMD EPYC).", "VASP, vdW-DF3-opt2 relaxation in a fixed cell for the elastic constants, 2 runs (1 atom, 23×23×23 k-mesh, 1 step): 70 to 88 s each on 16 vCPUs.", "Together these used 42 vCPU-minutes."]}}